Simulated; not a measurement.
{"formula": "Gd3(BO3)S3", "space_group": "P-1", "property": "magnetic ground state among collinear orders", "method": {"name": "r²SCAN", "program": "dft", "known_error": "On compounds whose moments are Gd's in our tests, it told rightly whether a magnet has a net moment or is an antiferromagnet in 74 of 88, and gave a net moment to 14 of the 68 antiferromagnets. Its competing phases and elements may have used one too. Put on one zero, their energies agreed within 0.13 meV per atom in nine of ten, but about one magnetic run in fifty ended in another state."}, "notes": ["The moments are spins alone, and a site's is that within a sphere whose radius is about 0.4 of its atom's shortest bond.", "A label such as Gd1 counts that element's sites, in the structure's order.", "The gap in r²SCAN is typically 20 to 30% too narrow, by our tests."], "caution": "Some of these results are doubtful; see the notes after them.", "values": {"magnetic_order": "antiferromagnetic", "kind_of_order_is_decided_in_this_method": false, "net_moment_μB_per_formula_unit": 0.0, "site_moments_μB": {"Gd1": [6.85, -6.85], "Gd2": [6.92, -6.92], "Gd3": [6.9, -6.9]}, "list_of_orders": [{"order": "spins opposed in all of the Gd2–Gd3 pairs at 3.74 Å, none at 3.90 Å, all of the Gd1–Gd1 pairs at 3.98 Å, none at 4.03 Å, all of the Gd1–Gd3 pairs at 4.07 Å, none of the Gd3–Gd3 pairs at 4.36 Å, none of the Gd2–Gd3 pairs at 5.33 Å, all at 5.50 Å and none at 5.59 Å", "energy_meV_per_magnetic_atom": -1.9}, {"order": "the ground state's order (spins opposed in all of the Gd2–Gd3 pairs at 3.74 Å, all at 3.90 Å, none of the Gd1–Gd1 pairs at 3.98 Å, all at 4.03 Å, all of the Gd1–Gd3 pairs at 4.07 Å, all of the Gd3–Gd3 pairs at 4.36 Å, all of the Gd2–Gd3 pairs at 5.33 Å, all at 5.50 Å and all at 5.59 Å)", "energy_meV_per_magnetic_atom": -1.8}, {"order": "spins opposed in all of the Gd2–Gd3 pairs at 3.74 Å, all at 3.90 Å, none of the Gd1–Gd1 pairs at 3.98 Å, none at 4.03 Å, none of the Gd1–Gd3 pairs at 4.07 Å, all of the Gd3–Gd3 pairs at 4.36 Å, all of the Gd2–Gd3 pairs at 5.33 Å, all at 5.50 Å and all at 5.59 Å", "energy_meV_per_magnetic_atom": -1.8}, {"order": "parallel spins", "energy_meV_per_magnetic_atom": 0}]}, "structure": {"cell": {"a": 3.983, "b": 7.609, "c": 11.186, "alpha": 91.25, "beta": 91.24, "gamma": 90.49}, "sites": [["Gd", "2i", 0.2262, 0.2379, 0.006], ["Gd", "2i", 0.2294, 0.6298, 0.6771], ["Gd", "2i", 0.2639, 0.1397, 0.6477], ["B", "2i", 0.3912, 0.5602, 0.1478], ["O", "2i", 0.2654, 0.6297, 0.0442], ["O", "2i", 0.2776, 0.4014, 0.1882], ["O", "2i", 0.3216, 0.3638, 0.802], ["S", "2i", 0.2367, 0.6264, 0.4176], ["S", "2i", 0.252, 0.9413, 0.8602], ["S", "2i", 0.2533, 0.1158, 0.395]], "relaxed_in": "r²SCAN", "starting_structure": "a measured one from the Crystallography Open Database"}, "ground_state": {"method": "r²SCAN", "program": "dft", "energy_above_hull_meV_per_atom": 0}, "notes_on_the_results": {"notes": ["By their coarse meshes of k-points, the list's energies can be several meV off.", "The magnetic order is undecided, since the lowest states are too close to rank with confidence. One of them has a net moment of 7.0 μB per formula unit, and the values are for another. Spins are opposed in all of the Gd2–Gd3 pairs at 3.74 Å and in all at 3.90 Å. The spins form alternating (011) layers, 3.0 to 3.2 Å apart. The pairs that O or S bridges at over 140° are Gd–O–Gd at 4.79 Å (144°), all parallel; Gd–S–Gd at 5.33 to 5.66 Å (143 to 154°), all opposed; and Gd–S–Gd at 5.85 Å (174°), all parallel.", "This is the lowest state found from 41 collinear starts. The list's distances and energies, per Gd, are from rougher runs with fewer k-points, on the structure relaxed from parallel spins. With the full k-points, and relaxed only where that promised a gain, this state lies 1.8 meV per Gd below parallel spins. Relaxing this order promised next to no gain, so its structure is the one to which the parallel start relaxed. The order that is lowest in the list has no final run to set against this one, so the pattern of the opposed spins is in doubt. The gap depends on the order: in r²SCAN and on the same k-points, another state, with a net moment of 7.0 μB per formula unit, has a gap that is 0.21 eV narrower. The list leaves out further states, from −1.8 up."]}}